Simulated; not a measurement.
{"formula": "BiPO4", "space_group": "P2_1/c", "property": "relaxed structure and formation energy", "method": {"name": "r²SCAN", "program": "dft", "known_error": "On oxides and halides in our tests, it missed measured formation enthalpies by 0.07 eV per atom and volumes by 1% on average. Its competing phases and elements may have used any of our builds. Put on one zero, their energies agreed within 0.13 meV per atom in nine of ten, but about one magnetic run in fifty ended in another state."}, "notes": ["A learned potential took the relaxation's first steps, and DFT finished it. No distortion of lower symmetry was looked for, except any that an order of spins or orbitals brings, so the crystal may be unstable against one.", "The values with spin–orbit coupling rest on a further run, with no atom moved. All the others leave it out. In our tests on four compounds of Pb, formation energies lay 0.12 eV per atom below measured enthalpies on average without the coupling, and 0.03 below with it.", "The hull is built from a list of measured and predicted phases of these elements, in the same method. Most of those were relaxed by a learned potential and then loosely by DFT, which in a few left the potential's cell as it was.", "Without spin–orbit coupling, which lowers free atoms of Tl, Pb, Bi and Po, the cohesive energy is too high.", "A label such as O1 counts that element's sites, in the structure's order.", "The formation energy is relative to rhombohedral Bi, black P (measured enthalpies usually start from red P or else from white P, which lies higher) and O₂ molecules.", "With spin–orbit coupling a gap in r²SCAN is usually too narrow, so it needn't be nearer the real one than the gap without."], "values": {"formation_energy_eV_per_atom": -2.089, "energy_above_hull_meV_per_atom": 0, "cohesive_energy_eV_per_atom": 4.93, "band_gap_eV": 4.44, "gap_is_direct": false, "least_direct_gap_eV": 4.53, "density_g_per_cm3": 6.8, "volume_Å3_per_atom": 12.38, "magnetic_order": "none", "formation_energy_with_spin_orbit_eV_per_atom": -1.992, "band_gap_with_spin_orbit_eV": 3.74, "least_direct_gap_with_spin_orbit_eV": 3.82, "dimensions_of_bonding": 3, "is_polar": false, "nearest_neighbours_Å": {"P–O": 1.53, "Bi–O": 2.37}, "neighbours": {"Bi": "8 O at 2.37 to 2.70 Å [1 more O at 3.05 Å]", "P": "4 O at 1.53 to 1.57 Å", "O1": "1 P at 1.55 Å and 2 Bi at 2.39 and 2.70 Å", "O2": "1 P at 1.53 Å and 2 Bi at 2.53 and 2.56 Å", "O3": "1 P at 1.57 Å and 2 Bi at 2.37 and 2.38 Å", "O4": "1 P at 1.54 Å and 2 Bi at 2.43 and 2.49 Å"}, "shortest_distances_of_other_pairs_Å": {"Bi–Bi": 3.91}, "lowest_mixture_of_other_formulas": [{"formula": "Bi2P4O13", "space_group": "C2/c", "share_of_atoms": 0.633, "formation_energy_eV_per_atom": -2.153, "structure_is_from": "the Materials Project"}, {"formula": "Bi3O3(PO4)", "space_group": "C2/m", "share_of_atoms": 0.367, "formation_energy_eV_per_atom": -1.736, "structure_is_by_analogy": true}], "energy_above_that_mixture_meV_per_atom": -88}, "measured": ["The measured optical gap is 3.8 eV, from a Tauc plot for an indirect gap, at an unstated temperature, by diffuse reflectance, on a powder, taken here to be of the form with space group P2_1/c (Pan et al., Catalysis Science & Technology, 2011).", "The measured bulk modulus is 101 GPa, at room temperature, by x-ray diffraction under pressure, on a powder (Errandonea et al., arXiv:1503.00316, 2015).", "The measured slope of the bulk modulus with pressure is 5.7 ± 0.9, at room temperature, by x-ray diffraction under pressure, on a powder (Errandonea et al., arXiv:1503.00316, 2015).", "Measured: band gap 3.87 eV (powder, diffuse reflectance).", "Measured on BiPO4 (P21/m): density 6.323 g/cm³.", "Measured: formation enthalpy -1173 kJ/mol, or -2.026 eV/atom (monoclinic).", "Measured: formation enthalpy -2.026 eV/atom (monoclinic).", "Measured: formation enthalpy -1173 kJ/mol (monoclinic).", "Measured on BiPO4 (P21/m): volume 13.44 Å³/atom (diffraction)."], "structure": {"cell": {"a": 6.486, "b": 6.966, "c": 8.172, "beta": 126.43}, "sites": [["Bi", "4e", 0.1979, 0.1429, 0.2858], ["P", "4e", 0.315, 0.6623, 0.2018], ["O", "4e", 0.1418, 0.6577, 0.6233], ["O", "4e", 0.1814, 0.5067, 0.2393], ["O", "4e", 0.3542, 0.6014, 0.0376], ["O", "4e", 0.4072, 0.2042, 0.1155]], "relaxed_in": "r²SCAN", "before_relaxation": {"source": "a calculated one from the Materials Project", "space_group": "P2_1/c", "cell": {"a": 6.467, "b": 6.939, "c": 8.148, "beta": 126.49}, "sites": [["Bi", "4e", 0.1967, 0.1442, 0.2846], ["P", "4e", 0.3147, 0.6618, 0.2015], ["O", "4e", 0.14, 0.6586, 0.6224], ["O", "4e", 0.1816, 0.5057, 0.2396], ["O", "4e", 0.3541, 0.6014, 0.0374], ["O", "4e", 0.4073, 0.2044, 0.1153]]}}, "notes_on_the_results": {"notes": ["Through its 8 O, Bi shares edges with 2 Bi and 1 P, and corners with 4 Bi and 6 P. Through its 4 O, P shares an edge with 1 Bi, and corners with 6 Bi.", "Another structure of this formula, one from the Materials Project in space group P2_1/m, lies 2 meV per atom above the crystal, which counts as a tie, and its volume is about 9% larger.", "The relaxed crystal is itself among the listed phases, one from the Materials Project, and the Materials Project or the COD lists a sample in its space group.", "No moments survive from a start with parallel spins.", "The band gap is indirect, from the zone-boundary point k = (0.5, 0, 0) to a point near k = (0.5, 0.33, 0). The least direct gap lies at a point near k = (0.5, 0.28, 0). Here k is in the reciprocal axes of the conventional cell.", "Without spin–orbit coupling, a wide gap in r²SCAN of an oxide of Bi is typically within about 10% of the measured edge of absorption."]}, "run_times": {"relaxation_and_ground_state": ["r²SCAN single point, 3 runs (24 atoms): from 10 s (3×3×3 k-mesh) to 49 s (144 k-points) on 4 vCPUs, summing to 70 s.", "r²SCAN relaxation (24 atoms, 36 k-points, 6 steps): 15 s on 4 vCPUs (AMD EPYC 9R45).", "r²SCAN single point with band energies, 2 runs (24 atoms, 36 k-points): 7 s (bands at 20 k-points) and 10 s (bands at 99 k-points) on 16 vCPUs (AMD EPYC).", "r²SCAN+SOC single point with band energies, 2 runs (24 atoms, 3×3×3 k-mesh): 15 s (bands at 15 k-points) and 15 s (with a search for the band edges over many further k-points) on 16 vCPUs (AMD EPYC).", "Together these used 18 vCPU-minutes."]}}